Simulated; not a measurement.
{"reaction": "SiCl(NMe2)3 → SiCl(NMe2)2 + NMe2", "what": "Loss of NMe2 from chlorotris(dimethylamino)silane as a radical, in the gas", "ligands": {"NMe2": "dimethylamido"}, "about": "Each species is calculated as one uncharged molecule in vacuum, in its lowest form found, whatever its form in a real solid, liquid or vapour. Molecules are chosen to fill series, and some have never been made.", "series": ["Loss of NMe2 from MCl(NMe2)3 as a radical, in the gas", "Loss of X from SiClX3 as a radical, in the gas", "Loss of NMe2 from Si(NMe2)3Z as a radical, in the gas", "Loss of NMe2 from Si(NMe2)ₙCl₄₋ₙ as a radical, in the gas"], "method": {"program": "The DFT code, in Gaussian basis sets, with all electrons and scalar relativity (X2C).", "structures": "Shapes, conformers and spins were searched with the learned potential OrbMol-v2. The lowest few of each spin were then relaxed in PBE0-D3(BJ), which also gave the harmonic vibrations. That used x2c-TZVPPall on C and H, and the energies' basis on other atoms.", "energies": "Single points on those structures, each with a search for lower electronic states, in x2c-TZVPPall (quadruple zeta from K on) with added diffuse functions, and with no counterpoise correction. Open shells are unrestricted, and so is a singlet where that lowers it. Each species has the spin that is lowest in ωB97M-V, which is the main method. ωB97M(2) is a double hybrid.", "CCSD(T)": "On restricted Hartree–Fock orbitals, in x2c-TZVPPall, plus MP2's change on going to x2c-QZVPPall with added diffuse functions. Hf to Hg instead have cc-pwCVTZ-PP and cc-pwCVQZ-PP, with core potentials. The valence is correlated, with any shells just under it, and the rest is frozen. It isn't extrapolated to a complete basis.", "thermal_terms": "An ideal gas at 1 bar, of rigid rotors with PBE0-D3(BJ)'s unscaled harmonic vibrations. The entropy of modes under about 100 cm⁻¹ is damped by Grimme's formula. Only one conformer counts, so entropies and free energies of floppy molecules are rough. All the methods share these terms, and the spin–orbit shift.", "charges_and_bond_orders": "Intrinsic charges and spin populations come from the DFT code's own form of intrinsic atomic orbitals, and bond orders are Wiberg–Mayer indices in similar orbitals.", "spin_orbit_coupling": "Only degenerate radicals' first-order lowering is counted, from their PBE0 orbitals, or for a free atom from the DFT code's built-in PBE atom."}, "check_against_measurements": "This reaction counts as unchecked, as the check had too few cases like it. On 36 measured main-group bond enthalpies (nearly all to H, halogens or alkyls, and none of them to Ga or In), ωB97M-V is off by a mean of 10 kJ/mol (3.1%), and passes the marks that were set beforehand.", "check_of_the_search": "Of 139 random reactions that were searched again, with 2.5 times the effort and other random starts, 0 of 263 species and 2 of 32 saddles came out over 4 kJ/mol lower. The largest fall in a barrier was 41 kJ/mol (13%). The reaction enthalpies moved by a mean of 0.1 kJ/mol (0.04%). That leaves out 1 whose repeat hadn't ended.", "products_less_reactants": {"enthalpy_at_298_K_kJ_per_mol": {"ωB97M-V": 418.4, "PBE0-D3(BJ)": 387.7, "r²SCAN-D4": 370.6, "ωB97M(2)": 417.9, "CCSD(T)": 414.1}, "agreement": "The 5 values agree on its sign. They span 48 kJ/mol, or 11% of ωB97M-V's.", "its_parts_kJ_per_mol": {"ωB97M-V electronic energy": 432.4, "spin–orbit shift": 0.0, "PBE0-D3(BJ) zero-point energy": -16.3, "heating to 298 K": 2.2}, "PBE0-D3(BJ)_entropy_at_298_K_J_per_mol_K": 196, "ωB97M-V_Gibbs_energy_at_1_bar_kJ_per_mol": {"298 K": 360, "500 K": 319, "700 K": 279}, "D3(BJ)_dispersion's_part_of_PBE0's_value_kJ_per_mol": 21.6}, "the_broken_bond_in_PBE0-D3(BJ)": {"ligand": "NMe2", "distances_Å": {"Si–N": 1.703}, "bond_order": 0.84, "relaxed_force_constant_N_per_m": 432, "ligand's_intrinsic_charge_e": -0.34, "ligand's_Bader_charge_e": -0.77, "electronic_energy_to_part_the_unrelaxed_fragments_kJ_per_mol": 410, "their_relaxation_afterwards_kJ_per_mol": {"the rest": -8, "the ligand": -2}}, "ceilings_on_the_rate": {"method": "A rough ceiling, as no path was searched: the equilibrium constant, times the rate at which the two products would rejoin if every collision of hard spheres 5 Å across did so, and at most kT/h. A barrier to rejoining, a change of spin or the need to line up makes the real rate lower, perhaps by powers of ten. It's the forward rate alone, in the high-pressure limit, so a small molecule at a reactor's pressure can be far slower, and a surface far faster. The rates aren't checked against measurements, and an error of 10 kJ/mol changes one 8-fold at 300 °C. The methods share their entropies, whose error can be tenfold too, and isn't in the spread.", "200 °C": {"log10_of_the_rate_per_s": {"ωB97M-V": -26.0, "PBE0-D3(BJ)": -22.6, "r²SCAN-D4": -20.8, "ωB97M(2)": -26.0, "CCSD(T)": -25.6}, "spread_across_methods_in_powers_of_ten": 5.3, "in_ωB97M-V": {"set_by": "the products' parting", "ΔH_kJ_per_mol": 417, "log10_of_the_prefactor_of_exp(−ΔH/RT)_per_s": 20.0}}, "300 °C": {"log10_of_the_rate_per_s": {"ωB97M-V": -18.0, "PBE0-D3(BJ)": -15.2, "r²SCAN-D4": -13.6, "ωB97M(2)": -17.9, "CCSD(T)": -17.6}, "spread_across_methods_in_powers_of_ten": 4.4, "in_ωB97M-V": {"set_by": "the products' parting", "ΔH_kJ_per_mol": 416, "log10_of_the_prefactor_of_exp(−ΔH/RT)_per_s": 20.0}}, "400 °C": {"log10_of_the_rate_per_s": {"ωB97M-V": -12.3, "PBE0-D3(BJ)": -10.0, "r²SCAN-D4": -8.6, "ωB97M(2)": -12.3, "CCSD(T)": -12.0}, "spread_across_methods_in_powers_of_ten": 3.7, "in_ωB97M-V": {"set_by": "the products' parting", "ΔH_kJ_per_mol": 415, "log10_of_the_prefactor_of_exp(−ΔH/RT)_per_s": 19.9}}}, "species": [{"species": "SiCl(NMe2)3", "name": "chlorotris(dimethylamino)silane", "formula": "C6H18ClN3Si", "spin": "singlet", "starts_relaxed": {"by the learned potential": 32, "by DFT, until clearly higher": 2}, "in_PBE0-D3(BJ)": {"bonds_to_the_centre": [{"ligand": "Cl", "count": 1, "distances_Å": {"Si–Cl": 2.093}, "bond_order": 0.78, "relaxed_force_constant_N_per_m": 212, "ligand's_intrinsic_charge_e": -0.39}, {"ligand": "NMe2", "count": 3, "distances_Å": {"Si–N": 1.7}, "bond_order": 0.85, "relaxed_force_constant_N_per_m": 455, "ligand's_intrinsic_charge_e": -0.34}], "angles_degrees": {"Cl–Si–N": [106, 107, 109], "N–Si–N": [109, 112, 113]}, "centre's_charge_e": {"intrinsic": 1.41, "Bader": 3.11}, "dipole_moment_D": 2.27, "highest_filled_level_eV": -6.39, "orbital_gap_eV": 6.09, "zero_point_energy_kJ_per_mol": 658.8, "entropy_at_298_K_J_per_mol_K": 533, "strongest_harmonic_infrared_bands_[cm⁻¹,km/mol]": [[1031, 397], [1342, 195], [2986, 350], [2993, 199], [3027, 248]], "atoms_Å": "Si 0.000 0.000 0.000; Cl -1.889 0.521 -0.736; C 0.474 -1.970 1.906; N -0.122 -1.562 0.661; C -0.771 -2.634 -0.053; H -0.280 -2.369 2.597; H 0.966 -1.125 2.385; H 1.224 -2.757 1.751; H -0.061 -3.431 -0.310; H -1.572 -3.082 0.549; H -1.216 -2.267 -0.977; C 1.447 2.104 1.078; N 0.429 1.097 1.230; C -0.453 1.325 2.349; H 1.018 3.104 0.926; H 2.084 2.150 1.969; H 2.082 1.873 0.223; H -1.204 0.537 2.412; H -0.982 2.283 2.262; H 0.106 1.335 3.293; C 2.179 -0.838 -1.450; N 1.054 0.055 -1.336; C 1.028 1.086 -2.344; H 2.197 -1.318 -2.437; H 3.136 -0.313 -1.321; H 2.120 -1.622 -0.695; H 1.912 1.736 -2.286; H 1.006 0.647 -3.349; H 0.141 1.708 -2.233"}}, {"species": "SiCl(NMe2)2", "name": "chlorobis(dimethylamido)silicon", "formula": "C4H12ClN2Si", "spin": "doublet", "⟨S²⟩_in_ωB97M-V": 0.752, "starts_relaxed": {"by the learned potential": 32, "by DFT, until clearly higher": 1}, "in_PBE0-D3(BJ)": {"bonds_to_the_centre": [{"ligand": "Cl", "count": 1, "distances_Å": {"Si–Cl": 2.098}, "bond_order": 0.85, "relaxed_force_constant_N_per_m": 211, "ligand's_intrinsic_charge_e": -0.36}, {"ligand": "NMe2", "count": 2, "distances_Å": {"Si–N": 1.708}, "bond_order": 0.92, "relaxed_force_constant_N_per_m": 424, "ligand's_intrinsic_charge_e": -0.32}], "angles_degrees": {"Cl–Si–N": [106, 113], "N–Si–N": [108]}, "centre's_charge_e": {"intrinsic": 0.96, "Bader": 2.26}, "centre's_intrinsic_spin_population": 0.7, "dipole_moment_D": 2.56, "highest_filled_level_eV": -5.42, "orbital_gap_eV": 3.48, "zero_point_energy_kJ_per_mol": 439.8, "entropy_at_298_K_J_per_mol_K": 450, "strongest_harmonic_infrared_bands_[cm⁻¹,km/mol]": [[1020, 290], [1324, 93], [2998, 246], [3004, 101], [3042, 145]], "atoms_Å": "Si 0.000 0.000 0.000; Cl -1.509 -0.992 -1.068; C -0.028 2.583 -1.016; N 0.668 1.329 -0.841; C 1.786 1.155 -1.738; H 0.642 3.429 -0.821; H -0.870 2.650 -0.327; H -0.415 2.689 -2.037; H 2.263 0.189 -1.566; H 2.537 1.937 -1.577; H 1.475 1.199 -2.790; C -1.860 -0.018 2.101; N -0.744 0.601 1.426; C -0.031 1.540 2.265; H -2.371 -0.716 1.440; H -2.580 0.746 2.412; H -1.540 -0.559 3.000; H -0.689 2.368 2.552; H 0.826 1.954 1.733; H 0.330 1.066 3.186"}}, {"species": "NMe2", "name": "dimethylaminyl radical", "formula": "C2H6N", "smiles": "C[N]C", "spin": "doublet", "⟨S²⟩_in_ωB97M-V": 0.754}], "run_times": ["search over shapes, conformers and spins, with the learned potential OrbMol-v2, 3 runs (9 to 29 atoms): 11 to 189 s each on 4 vCPUs (AMD EPYC).", "PBE0-D3(BJ) relaxations and vibrations, in the DFT code (29 atoms): 340 s on 16 vCPUs (AMD EPYC).", "single points in four functionals, with PBE0's charges and bond orders, in the DFT code (29 atoms): 150 s on 16 vCPUs (AMD EPYC).", "PBE0-D3(BJ) relaxations and vibrations, in the DFT code (20 atoms): 193 s on 8 vCPUs (AMD EPYC).", "single points in four functionals, with PBE0's charges and bond orders, in the DFT code (20 atoms): 95 s on 8 vCPUs (AMD EPYC).", "PBE0-D3(BJ) relaxations and vibrations, in the DFT code (9 atoms): 16 s on 4 vCPUs (AMD EPYC).", "single points in four functionals, with PBE0's charges and bond orders, in the DFT code (9 atoms): 31 s on 4 vCPUs (AMD EPYC).", "CCSD(T) in a triple-zeta basis, and MP2 in a quadruple-zeta one, in the DFT code (29 atoms): 39 s on one H200.", "CCSD(T) in a triple-zeta basis, and MP2 in a quadruple-zeta one, in the DFT code, in which at least one calculation stopped for want of memory (20 atoms): 164 s on 16 vCPUs (AMD EPYC).", "CCSD(T) in a triple-zeta basis, and MP2 in a quadruple-zeta one, in the DFT code (20 atoms): 1,267 s on 32 vCPUs (AMD EPYC).", "CCSD(T) in a triple-zeta basis, and MP2 in a quadruple-zeta one, in the DFT code (9 atoms): 28 s on 8 vCPUs (AMD EPYC).", "PBE0-D3(BJ) single points of the two unrelaxed fragments, in the DFT code (20 atoms): 21 s on 8 vCPUs (AMD EPYC)."]}